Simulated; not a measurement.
{"formula": "La3CTe", "space_group": "P2_1/m", "property": "plasma frequency and Fermi velocity", "method": {"name": "r²SCAN+rVV10", "program": "The DFT code and BoltzTraP2 26.3.1", "known_error": "In our tests on 28 metals, its plasma frequencies missed the measured ones by 13% in the median and were mostly too high, most of all in the magnets Fe and FeSn, at 1.7 and 2.6 times the measured."}, "notes": ["BoltzTraP2 interpolated the bands from 523 irreducible k-points. The sums over the Fermi surface are at 300 K, without spin–orbit coupling. The plasma frequency is Drude's, unscreened. All electrons are taken to have one mean free path λ, which isn't calculated. Correlations that make electrons heavier are left out.", "These are the figures of the magnetic order that is given, and can change much with that order.", "The remaining notes are on the crystal's structure and ground state.", "r²SCAN+rVV10 can give a metal moments that are too large, or that the real one lacks, and can choose the wrong order."], "caution": "The crystal's structure or ground state is in some doubt; see the notes after the results.", "values": {"plasma_frequency_eV": 1.7, "rms_fermi_velocity_1e5_m_per_s": 2.58, "resistivity_times_mean_free_path_1e-16_ohm_m2": 46.6, "lowest_plasma_frequency_eV": 1.24, "highest_plasma_frequency_eV": 2.03, "resistivity_times_mean_free_path_along_best_axis_1e-16_ohm_m2": 34.2, "resistivity_times_mean_free_path_along_worst_axis_1e-16_ohm_m2": 83.8, "spin_polarisation_of_current_percent": -25}, "structure": {"cell": {"a": 8.83, "b": 4.044, "c": 8.76, "beta": 107.18}, "sites": [["La", "2e", 0.0536, 0.25, 0.3533], ["La", "2e", 0.2305, 0.25, 0.9644], ["La", "2e", 0.6356, 0.25, 0.3283], ["C", "2e", 0.1673, 0.25, 0.6663], ["Te", "2e", 0.675, 0.25, 0.7113]], "relaxed_in": "r²SCAN+rVV10", "starting_structure": "a calculated one from the Alexandria database"}, "ground_state": {"method": "r²SCAN+rVV10", "program": "dft", "energy_above_hull_meV_per_atom": 51, "magnetic_order": "ferromagnetic", "kind_of_order_is_decided_in_this_method": false}, "notes_on_the_results": {"notes": ["The plasma frequency is 2.03 eV along b, 1.75 at 4° from c and 1.24 at 4° from the normal to the bc plane, with a root mean square of 1.70.", "The resistivity times λ is 34.2 × 10⁻¹⁶ Ω m² along b, 42.9 at 2° from c and 83.8 at 2° from the normal to the bc plane, with a harmonic mean of 46.6.", "The mean plasma frequency is 1.04 eV for the majority spin and 1.35 eV for the minority spin, which add in squares. In these sums the two spins have 0.18 and 0.32 states per eV and atom, with root-mean-square velocities of 2.66 and 2.54 × 10⁵ m/s. With one relaxation time, the current's spin polarisation is 25%, in favour of the minority spin.", "The remaining notes are on the crystal's structure and ground state.", "The magnetic order is undecided, since a rougher run with opposed spins, which are slight within the atomic spheres, ended near or below parallel spins and wasn't followed up."]}, "run_times": {"this_property": ["r²SCAN+rVV10 single point with band energies, 5 runs (10 atoms, 288 k-points, spin-polarised): from 49 s (bands at 523 k-points) to 3.0 min (bands at 320 k-points) on 16 vCPUs, summing to 9.7 min.", "BoltzTraP2, band interpolation and Boltzmann transport, 3 runs (10 atoms): from 5 s (10 bands, 80 irreducible k-points) to 6 s (11 bands, 523 irreducible k-points) on 4 vCPUs (AMD EPYC), summing to 16 s.", "Together these used 2.6 vCPU-hours."]}}